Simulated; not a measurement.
{"property": "capture of carriers at a defect's level", "host": "wurtzite ZnO", "formula": "ZnO", "space_group": "P6_3mc", "defect": "Re on a site of Zn", "symbol": "Re_Zn", "level": "(+3/+2)", "series": ["Capture at the levels of Re_Zn in wurtzite ZnO", "Capture at the (+3/+2) level of Re_Zn in wurtzite ZnO, alone and with a neighbouring defect", "Capture at the (+3/+2) level of defects on a site of Zn in wurtzite ZnO", "Capture at the (+3/+2) level of Re on a cation's site, in several hosts"], "method": "Every value is calculated by DFT, and not measured, in our plane-wave PAW DFT code. Each is under its method's name: the screened hybrid HSE06; DD-r²SCAN, which is r²SCAN with a share of 1/ε∞ = 0.229 of unscreened exact exchange; the middle-range hybrid HISS; or plain r²SCAN, whose gap is too narrow. The cell has 140 sites, on r²SCAN's lattice, with one mean-value k-point and smooth cutoffs centred on 510 eV (HSE06 and HISS) and 540 eV (DD-r²SCAN and r²SCAN). Each charge's start came from a search of many sites, shapes and spins in r²SCAN and HSE06. HSE06 relaxed those starts. To find two states that a downhill path joins, one charge's structure is then given the other charge and relaxed. Each method relaxed both states at those spins, and followed each along the line through the minima, with closed shells kept unpolarised. Lower electronic states were searched for at both minima's structures, and not at the other points. The points take a looser SCF tolerance than the default, which moved a test's energy by under 0.2 meV. Where the carrier leaves its orbital on the defect, the difference of the two curves is extended as a straight line. Levels have Kumagai and Oba's correction (Phys. Rev. B 89, 195205), and count from that method's own band edges. The ions beyond the cell are added, as a second vibration that a point charge displaces, to the relaxation energies, Huang–Rhys factors, light, barriers and cross-sections. Cross-sections follow Alkauskas, Yan and Van de Walle (Phys. Rev. B 90, 075202), on each method's anharmonic curves. All take HSE06's electron–phonon coupling with the bands within 26 meV of the edge, uncorrected for the cell's charge, and a point charge's Sommerfeld factor at HSE06's harmonic mean mass. That analysis is by our own code. There is no spin–orbit coupling, dispersion term, vibrational entropy or narrowing of the gap by vibrations.", "lab_check": {"result": "This kind missed most of the marks that were set before it was compared with measurements. Only its levels passed. The figures are HSE06's, mostly for Si, Ge and GaN, and no gate oxide or silicon nitride was checked.", "levels": "Passed in HSE06 and DD-r²SCAN, and missed in the other two. 55 of 57 were found, and missed by 0.13 eV on average (10% of the gap), and by up to 0.67. DD-r²SCAN's missed by 0.13, HISS's by 0.18 and r²SCAN's by 0.28. Differences within a host missed by 0.14 eV, which is 90% of their mean size, though those over 0.2 eV had the right sign in 93% of pairs. The only three in oxides (Ga₂O₃ and ZnO) were all about 0.4 eV too shallow (34 to 71% of their depth). HSE06's gaps of GaN and AlN are 8% too narrow, and the other hybrids' 5 to 16% too wide. Oxides' gaps may be further off.", "relaxation_energies": "Missed. 20 were too large by 0.17 eV on average (53% of the measured mean), as an offset and not a factor, and the other hybrids' were larger still. In GaN about 0.07 eV of that comes from how the measured ones are defined. Changes within a host were good to 28%, and those over 0.1 eV had the right sign in 96% of pairs. Ten phonon energies were 37% too low, largely as they leave out the ions beyond the cell.", "light": "Missed. All 16 energies were too low, by 0.45 eV on average (17%; DD-r²SCAN's missed by 12% and HISS's by 11%) and by up to 1.3 in ZnO, though changes over 0.2 eV within a host all had the right sign. Ten widths in GaN were within 11% on average, but their order was unreliable.", "cross_sections": "Missed badly. 30 of 44 got a value. The 16 that release under three times their relaxation energy were off by a median factor of 10, and by up to 10⁵. The other 14 were off by a median factor of about 6,000, and by up to 10¹⁰ or more, nearly all too low, as were all 7 at attractive centres.", "barriers": "Missed. The cross-sections' own had a value for only 11, which missed by 0.02 eV on average, or as much as their size. Of the 16 classical barriers on the curves, 8 were under 0.1 eV, and the rest were 0.12 to 2.3 eV. So a high barrier or a small cross-section here doesn't show that the real capture is slow."}, "known_error": "A random sample, of 69 levels of 25 defects, was repeated in HSE06 in a cell about twice as large, at one k-point. In gaps over 2 eV the levels moved by 0.3% of the gap on average, the relaxation energies by 1.5% of their mean and the barriers by 5% of theirs. In narrower gaps those were 1.3%, 7% and 27%, the last mostly in a few cases. Cross-sections typically moved under twofold, but at worst by over 10⁵ (in Ge). By the later, fuller set of those repeats, about one in nine distances between the minima, and one in seven Huang–Rhys factors, moved by 10% or more. Searching 26 crossings in all coordinates changed their barriers by about 20% of their mean, and lowered 5 by over 0.1 eV. In a small cell, VASP's HSE06 repeated 172 sums of the two relaxation energies to 0.3% of their mean in the wider gaps, and to 0.5% in the narrower. In one more it ended in another electronic state, and was 55% higher. A barrier that rests on an extended curve is rough. Searching 47 defects again, with three times the random moves, found a state that was over 0.1 eV lower at 5 of their 154 stable charges (3%), all in oxides.", "definitions": "Q is the mass-weighted distance along the straight line from the higher charge's minimum (x = 0) to the lower's (x = 1). A charge's relaxation energy is its energy at the other's structure above its own minimum. Its phonon energy is from the cell's curvature along Q about that minimum, and its Huang–Rhys factor counts the phonons in its relaxation. A barrier on the curves is the least classical energy at which the two states meet, with the carrier at its band's edge. Tunnelling or a crossing off the line can make a real activation energy far lower, and a repulsive centre's field adds to it. Marcus's is (released − λ)²/4λ, for the mean relaxation energy λ, where the two are within twofold. A capture is inverted if it releases more than the final charge's relaxation energy. Light's energies are vertical ones, between the level and that band's edge. They're given where they lie in the gap and both charges keep the carrier on the defect, and don't show that it glows. A width is at half height, for a Gaussian. It takes one vibration along the line for all those in the cell, and so is narrower than they would give wherever soft and stiff ones both take part. A cross-section is for direct capture by many phonons alone, into one final structure, and is the coefficient over √(3kT/m), with the density-of-states mass. It leaves out capture through excited or hydrogen-like states, other vibrations, Auger capture and light, so a real one can be far larger. The carrier is taken to be in its band, though many oxides trap holes by themselves. A host's atom between the sites, with an empty site beside it, has sometimes just swung aside by about 1 Å, with its bonds whole. A small v is a vacancy.", "band_gap_eV": {"HSE06": 2.54, "DD-r²SCAN": 3.35, "HISS": 3.46, "r²SCAN": 1.26}, "level_above_valence_band_eV": {"HSE06": 2.04, "DD-r²SCAN": 2.36, "HISS": 2.41, "r²SCAN": 1.21}, "distance_between_the_minima_u½Å": {"HSE06": 4.12, "DD-r²SCAN": 3.99, "HISS": 3.8, "r²SCAN": 4.24}, "longest_move_of_an_atom_Å": {"HSE06": 0.24, "DD-r²SCAN": 0.23, "HISS": 0.23, "r²SCAN": 0.23}, "part_of_each_relaxation_energy_from_ions_beyond_the_cell_eV": 0.21, "states": [{"charge": 3, "net_spin_μB": 2, "structure_in_HSE06": "One Re lies 0.32 Å from a 4-fold site of Zn, with 5 O at 1.84 to 2.09 Å. Of the host's other atoms, these have drawn apart: O–Zn from 1.98 to 3.28 Å.", "relaxation_energy_eV": {"HSE06": 1.38, "DD-r²SCAN": 1.43, "HISS": 1.5, "r²SCAN": 1.16}, "phonon_energy_meV": {"HSE06": 24, "DD-r²SCAN": 26, "HISS": 28, "r²SCAN": 21}, "Huang_Rhys_factor": {"HSE06": 51.0, "DD-r²SCAN": 51.0, "HISS": 50.0, "r²SCAN": 47.0}}, {"charge": 2, "net_spin_μB": 3, "structure_in_HSE06": "One Re lies 0.38 Å from a 4-fold site of Zn, with 5 O at 1.91 to 2.08 Å. Of the host's other atoms, these have drawn apart: O–Zn from 1.98 to 3.24 Å.", "relaxation_is_a_rough_one_from_an_extended_curve_in": "HSE06, DD-r²SCAN, HISS and r²SCAN", "relaxation_energy_eV": {"HSE06": 1.2, "DD-r²SCAN": 1.48, "HISS": 1.45, "r²SCAN": 0.92}, "phonon_energy_meV": {"HSE06": 26, "DD-r²SCAN": 27, "HISS": 29, "r²SCAN": 20}, "Huang_Rhys_factor": {"HSE06": 41.0, "DD-r²SCAN": 49.0, "HISS": 45.0, "r²SCAN": 39.0}}], "electron_capture": {"reaction": "Re_Zn(+3) + e⁻ → Re_Zn(+2)", "centre": "attractive", "energy_released_eV": {"HSE06": 0.5, "DD-r²SCAN": 0.99, "HISS": 1.05, "r²SCAN": 0.05}, "barrier_rests_on_an_extended_curve_in": "HSE06, DD-r²SCAN, HISS and r²SCAN", "barrier_on_the_curves_eV": {"DD-r²SCAN": 0.04, "HISS": 0.03}, "Marcus's_barrier_eV": {"HSE06": 0.12, "DD-r²SCAN": 0.04, "HISS": 0.03, "r²SCAN": 0.23}, "absorbed_light_that_frees_the_carrier_eV": {"HSE06": 1.88, "DD-r²SCAN": 2.42, "HISS": 2.55, "r²SCAN": 1.22}, "doubts_on_the_cross_section": "A value over 1.7e-13 cm² passes what s-wave scattering allows at 300 K, so it only shows that the capture is very fast.", "direct_multiphonon_cross_section_at_300_K_cm²": {"HSE06": 4.2e-14, "DD-r²SCAN": 6.6e-13, "HISS": 9.2e-13, "r²SCAN": 7.9e-16}, "its_range_among_the_hybrids_in_decades": 1.3, "in_HSE06": {"coupling_eV_per_u½Å": 0.098, "coupling_taken_at": "Re_Zn(+2)", "Sommerfeld_factor_at_300_K": 27.0, "coefficient_at_300_K_cm³_per_s": 9.9e-07, "cross_section_cm²": {"150 K": 7e-15, "450 K": 8.1e-14}, "its_activation_energy_near_300_K_eV": 0.05}}, "hole_capture": {"reaction": "Re_Zn(+2) + h⁺ → Re_Zn(+3)", "centre": "repulsive", "energy_released_eV": {"HSE06": 2.04, "DD-r²SCAN": 2.36, "HISS": 2.41, "r²SCAN": 1.21}, "barrier_on_the_curves_eV": {"r²SCAN": 0.0}, "Marcus's_barrier_eV": {"HSE06": 0.11, "DD-r²SCAN": 0.14, "HISS": 0.15, "r²SCAN": 0.01}, "emitted_light_eV": {"HSE06": 0.66, "DD-r²SCAN": 0.93, "HISS": 0.91}, "its_width_at_0_K_eV": {"HSE06": 0.46, "DD-r²SCAN": 0.48, "HISS": 0.5}, "doubts_on_the_cross_section": "A point charge overstates the repulsion of so heavy or weakly screened a carrier.", "direct_multiphonon_cross_section_at_300_K_cm²": {"HSE06": 3.5e-22, "DD-r²SCAN": 3.6e-23, "HISS": 5.2e-23}, "its_range_among_the_hybrids_in_decades": 1.0, "in_HSE06": {"coupling_eV_per_u½Å": 0.023, "coupling_taken_at": "Re_Zn(+2)", "Sommerfeld_factor_at_300_K": 7.1e-06, "coefficient_at_300_K_cm³_per_s": 3.1e-15, "cross_section_cm²": {"150 K": 2.6e-24, "450 K": 4.1e-21}, "its_activation_energy_near_300_K_eV": 0.17}}, "agreement_between_methods": {"the_level_lies": {"in the gap's upper half": "HSE06, DD-r²SCAN, HISS and r²SCAN"}, "the_lower_barrier_on_the_curves_is": {"neither, within 0.05 eV or both too high": "HSE06", "the electron's": "DD-r²SCAN and HISS", "the hole's": "r²SCAN"}, "the_electron's_capture_is": {"not inverted": "HSE06, DD-r²SCAN, HISS and r²SCAN"}, "the_hole's_capture_is": {"inverted": "HSE06, DD-r²SCAN, HISS and r²SCAN"}, "range_of_λ_among_the_hybrids_as_percent_of_its_mean": 13}, "atoms_in_HSE06": {"orbital_that_takes_the_carrier": "By Löwdin's projections at x = 0.5 and one k-point, which can make like atoms differ, it has 46% on Re1 (mostly d), 8% on O2 (mostly p), 8% on O1 (mostly p) and 7% on O3 (mostly p), and 11% on the half of the atoms that is furthest from the defect.", "bonds_and_near_distances_that_change_most_Å_from_+3_to_+2": ["Zn1–O1 2.226 → 2.086", "Zn2–O2 2.225 → 2.085", "Zn5–O1 2.127 → 1.993", "Zn3–O2 2.123 → 1.991", "O1–Re1 1.845 → 1.974", "O2–Re1 1.845 → 1.972"], "columns": "atom | place at x = 0, in Å from the defect's middle | move to x = 1, in Å | moments at x = 0 and 1, in μB | Bader charges likewise", "nearest_atoms": ["Re1 | 0.00 0.00 0.00 | 0.15 -0.09 -0.01 | 1.48 2.25 | 2.53 2.19", "O1 | 0.00 1.84 -0.18 | -0.15 0.02 -0.02 | 0.08 0.13 | -1.17 -1.23", "O2 | -1.59 -0.92 -0.18 | -0.09 0.12 -0.03 | 0.08 0.13 | -1.17 -1.23", "O3 | 1.59 -0.92 -0.18 | 0.20 -0.12 -0.04 | 0.08 0.10 | -1.17 -1.24", "O4 | 0.00 0.00 2.00 | 0.07 -0.04 0.02 | 0.11 0.10 | -1.24 -1.26", "O5 | 0.00 0.00 -2.10 | 0.09 -0.05 0.00 | 0.03 0.04 | -1.27 -1.28", "Zn1 | 0.00 1.96 -2.40 | -0.03 -0.01 0.12 | 0.01 0.02 | 1.31 1.31", "Zn2 | -1.70 -0.98 -2.40 | 0.00 0.03 0.12 | 0.01 0.02 | 1.31 1.31", "Zn3 | -3.38 0.06 0.39 | 0.02 0.03 -0.01 | 0.00 0.02 | 1.32 1.32", "Zn4 | 1.75 2.90 0.40 | -0.14 -0.08 -0.05 | 0.01 0.01 | 1.32 1.31", "Zn5 | -1.75 2.90 0.40 | -0.02 -0.03 -0.01 | 0.00 0.02 | 1.32 1.31"]}, "curves_in_HSE06": {"columns": "x | Q in u½Å | the cell's energy in eV above its own minimum, of Re_Zn(+3) | of Re_Zn(+2). Brackets mark a point that the curve leaves out, as one charge's electrons are changing their state there or before it, and a dash one that wasn't obtained.", "points": ["-1.56 | -6.44 | 2.554 | (2.766)", "-1.11 | -4.58 | 1.375 | (1.607)", "-0.71 | -2.94 | 0.589 | (0.834)", "-0.34 | -1.40 | 0.138 | (0.390)", "0.00 | 0.00 | 0.000 | (0.250)", "0.25 | 1.03 | 0.075 | (0.306)", "0.50 | 2.06 | 0.301 | 0.291", "0.75 | 3.09 | 0.670 | 0.083", "1.00 | 4.12 | 1.173 | 0.000", "1.33 | 5.48 | 2.011 | 0.151", "1.66 | 6.83 | 2.985 | 0.600", "2.00 | 8.26 | (4.174) | 1.394", "2.38 | 9.79 | – | 2.590"]}, "host_crystal": {"primitive_cell_Å": ["3.2354 0.0000 0.0000", "-1.6177 2.8020 0.0000", "0.0000 0.0000 5.2115"], "supercell_matrix": [[2, 4, -1], [1, -3, -1], [-4, -3, -1]], "nearest_image_Å": 12.4, "means_over_directions_in_r²SCAN": {"optical_permittivity": 4.36, "static_permittivity": 9.08, "mean_longitudinal_optical_phonon_meV": 70}, "masses_of_one_band_and_valley_in_HSE06": {"electron": {"density_of_states": 0.25, "harmonic_mean": 0.25}, "hole": {"density_of_states": 1.7, "harmonic_mean": 0.7}}}, "run_times": ["HSE06 relaxation and search for lower electronic states in our DFT code, 3 runs (140 atoms): 23 to 33 s each on one H100.", "HSE06 in our DFT code: both charges' relaxations, the points of both curves, and the searches for lower electronic states (140 atoms): 203 s on one H100.", "HSE06 relaxation of the perfect supercell, and band edges in the primitive cell, in our DFT code (140 atoms): 13 s on one H200.", "HSE06 electron–phonon couplings with the band edges in our DFT code (140 atoms): 91 s on one H100.", "DD-r²SCAN in our DFT code: both charges' relaxations, the points of both curves, and the searches for lower electronic states (140 atoms): 261 s on one H100.", "DD-r²SCAN relaxation of the perfect supercell, and band edges in the primitive cell, in our DFT code (140 atoms): 17 s on one H200.", "HISS in our DFT code: both charges' relaxations, the points of both curves, and the searches for lower electronic states (140 atoms): 274 s on one H100.", "HISS relaxation of the perfect supercell, and band edges in the primitive cell, in our DFT code (140 atoms): 26 s on one H200.", "r²SCAN in our DFT code: both charges' relaxations, the points of both curves, and the searches for lower electronic states (140 atoms): 826 s on 32 vCPUs (Intel Xeon 6975P-C).", "r²SCAN relaxation of the perfect supercell, and band edges in the primitive cell, in our DFT code (140 atoms): 12 s on 32 vCPUs (AMD EPYC)."]}